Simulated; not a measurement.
{"formula": "AcScO2S", "space_group": "P4mm", "property": "refractive index and optical absorption", "method": {"name": "r²SCAN by independent particles, moved to HSE06's gap, without excitons, local fields, phonons or spin–orbit coupling", "program": "dft", "known_error": "In our tests on 54 crystals with direct gaps over 1.2 eV, it missed the refractive index measured below the gap by 3% on average, while Abbe numbers were about a quarter too high, and absorption near the edge was often only half the measured."}, "notes": ["Coordinates of k are in the reciprocal axes of the conventional cell.", "The remaining notes are on the crystal's structure and ground state.", "The gap in r²SCAN is typically 20 to 30% too narrow, by our tests.", "With spin–orbit coupling a gap in r²SCAN is usually too narrow, so it needn't be nearer the real one than the gap without."], "caution": "Some of these results are doubtful; see the notes after them.", "values": {"refractive_index_at_long_wavelengths": 2.11, "electronic_permittivity": 4.43, "refractive_index_at_589_nm": 2.16, "refractive_index_at_589_nm_by_polarisation": {"across c": 2.15, "along c": 2.19}, "birefringence_at_long_wavelengths": 0.023, "birefringence_at_589_nm": 0.035, "abbe_number": 27, "onset_of_direct_absorption_at_1_per_μm_eV": 4.94, "onset_above_band_gap_eV": 0.43, "onset_of_direct_absorption_at_10_per_μm_eV": 5.25, "direct_absorption_at_589_nm_per_μm": 0, "efficiency_of_an_ideal_solar_cell_0.5_μm_thick_by_direct_absorption_percent": 0.0}, "structure": {"cell": {"a": 4.044, "c": 5.897}, "sites": [["Sc", "1a", 0, 0, 0], ["Ac", "1b", 0.5, 0.5, 0.3553], ["O", "2c", 0.5, 0, 0.1024], ["S", "1a", 0, 0, 0.5759]], "relaxed_in": "r²SCAN", "starting_structure": "a calculated one from the Alexandria database"}, "ground_state": {"method": "r²SCAN", "program": "dft", "energy_above_hull_meV_per_atom": 57, "magnetic_order": "none"}, "notes_on_the_results": {"notes": ["Every transition is moved up by 0.70 eV, which makes the least direct gap 4.87 eV, as in HSE06. The band gap in HSE06 is 4.51 eV, and without phonons nothing is absorbed between the two.", "The transition across r²SCAN's least direct gap, at a point near k = (0.33, 0.33, 0), is weak: its Kane energy 2|p|²/m is 0.02 eV, as a mean over polarisations (0.02 across c and 0.00 along c). The first transition at that point whose mean Kane energy is 1 eV or more lies 0.82 eV higher.", "The polarisations' onsets lie close together: their spread, from where one reaches 1 per μm to where all do, is 0.02 eV.", "Up to 12 eV, the mean ε₂, smoothed by 0.1 eV, has peaks of 8.6 at 6.1 eV, 7.2 at 8.7 eV and 3.6 at 11.6 eV.", "Spin–orbit coupling, which is left out, narrows the least direct gap by 0.15 eV, and may move the onsets by as much.", "The onsets share the error of HSE06's gap. In our tests on crystals other than halides to which it gave 4 to 6 eV, HSE06 missed 14 measured band gaps by 0.4 eV on average, nearly always too narrow, and 28 edges of absorption by as much, either way."]}, "run_times": {"this_property": ["HSE06 single point with band energies (5 atoms, 64 k-points, bands at 1 k-point): 10 s on 16 vCPUs (Intel Xeon).", "r²SCAN single point with independent-particle optics, 2 runs (5 atoms, 245 k-points): 18 s (1 k-point for the optics, 28 empty bands) and 2.5 min (37 empty bands, k·p interpolation between the k-points) on 4 vCPUs (Intel Xeon).", "Together these used 14 vCPU-minutes."]}}